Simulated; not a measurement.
{"material": "amorphous As₃₈Ge₃₂Te₃₀", "family": "selector and phase-change alloys", "design": {"base": "As", "second": "Ge", "second_percent": 32, "third": "Te", "third_percent": 30, "fourth": null, "fourth_percent": 0}, "nominal_atomic_percent": {"As": 38.0, "Ge": 32.0, "Te": 30.0}, "method": "One cell of this glass, which learned potentials quenched from the melt and DFT then relaxed. One cell's values scatter about the glass's. The melts were cooled under a load, which was chosen to bring six trial glasses near their measured densities. So fast a quench leaves more disorder than a real glass has, and the composition may really crystallise or unmix. VASP then calculated the cells in r²SCAN+rVV10 at one k-point, without spin. A learned potential proposes how the ions follow a strain or a field, and directions in which it slides are pinned. That can leave one cell's modulus a fifth too high. The moduli are Voigt's averages, an upper bound. Neighbours are counted within 0.4 Å of the sum of their covalent radii but not across four-membered rings, and their means are over the atoms. The mean bond length averages each kind of bond's median. The formation energy is from the elements' crystals and molecules, with no correction. The electrons' responses are plain r²SCAN's. The spectrum is of independent electrons on a finer mesh, with the empty bands raised by HSE06's shift. Tauc's line is fitted where α is 100,000 to 400,000 per cm. The index is at 1550 nm, from that spectrum alone. The index leaves out the defects' absorption, below the Tauc gap or under 0.25 eV in r²SCAN. A nearly gapless cell's index can be a fifth from the others'.", "check_against_measurements": {"summary": "Against measurements on chalcogenide films and glasses, this method's mean error, and its root-mean-square error in a change, were: density 3% low and 4% (32 cases, and 1 with no value); Young's modulus 14% low and 20% (32 cases); index 7% high and 11% (18 cases); dielectric constant κ 4% high and 24% (8 cases, and 2 with no value); Tauc gap 22% low and 29% (27 cases). Over amorphous materials of all sorts, they were 1% high and 2% for 50 bond lengths, and 1% high and 13% for 53 coordination numbers. Between like materials the Tauc gap did no better than predicting no change. There were too few cases to judge dielectric constant κ. No formation energy or thermal conductivity was compared.", "properties": {"density": {"bar": "met", "least_change_taken_as_resolved": "10%"}, "Young's modulus": {"bar": "missed, with an error in a change of 20%, against a bar of 13% and 44% for predicting no change", "least_change_taken_as_resolved": "22%"}, "refractive index": {"bar": "missed, with an error in a change of 11%, against a bar of 3.5% and 22% for predicting no change", "least_change_taken_as_resolved": "13%"}, "mean bond length": {"bar": "missed, with an error in a change of 2.7% among films, against a bar of 2% and 22% for predicting no change", "least_change_taken_as_resolved": "4%"}, "mean coordination number": {"bar": "missed, with an error in a change of 13% (15% among films), against a bar of 10% and 69% for predicting no change", "least_change_taken_as_resolved": "17%"}}, "failed": {"Tauc gap, between like materials": "an error in a change of 29%, against a bar of 9% and 24% for predicting no change"}}, "atoms_in_the_cell": {"As": 38, "Ge": 32, "Te": 30}, "density_g_per_cm3": 5.295, "youngs_modulus_gpa": 27.663, "mean_coordination": 3.04, "mean_bond_length_angstrom": 2.587, "formation_energy_ev_per_atom": 0.1, "refractive_index": 4.602, "tauc_gap_ev": 0.332, "bulk_modulus_gpa": 22.689, "shear_modulus_gpa": 10.666, "hse06_gap_between_levels_at_gamma_ev": 0.548, "failures": ["It gave no response to a field. Its gap in r²SCAN is under 0.25 eV, which is too narrow for a finite field."], "structure_from_the_learned_potential": {"cubic_cell_side_angstrom": 14.147, "positions_angstrom": {"As": [[2.524, 2.071, 1.064], [9.578, 3.542, 3.868], [5.661, 4.822, 11.377], [9.017, 5.46, 2.323], [3.832, 0.625, 9.371], [7.927, 10.553, 10.125], [4.975, 9.955, 9.366], [9.571, 1.159, 2.999], [11.125, 6.483, 3.107], [12.735, 1.72, 5.706], [2.484, 0.146, 2.65], [6.449, 6.813, 10.144], [4.837, 13.054, 14.129], [12.364, 1.956, 13.228], [9.657, 12.218, 9.581], [10.114, 4.658, 10.327], [9.661, 11.077, 13.043], [11.658, 14.063, 0.125], [12.085, 7.089, 0.913], [4.379, 11.549, 12.274], [8.537, 8.122, 5.484], [1.827, 1.726, 8.424], [6.907, 10.335, 7.844], [6.481, 12.699, 7.171], [1.362, 3.413, 10.962], [7.95, 12.45, 5.136], [8.009, 0.749, 4.901], [4.75, 1.196, 5.709], [12.465, 7.452, 11.826], [10.785, 8.478, 4.56], [11.942, 5.028, 11.932], [0.765, 2.46, 4.867], [5.927, 12.008, 10.437], [8.614, 12.594, 0.638], [9.885, 8.241, 9.257], [7.61, 13.409, 12.658], [9.925, 13.248, 11.808], [7.526, 3.997, 5.414]], "Ge": [[8.794, 6.66, 10.818], [4.304, 3.336, 2.353], [1.409, 9.06, 8.201], [12.031, 9.477, 1.456], [6.018, 12.181, 3.611], [6.671, 1.584, 12.766], [9.779, 2.371, 11.394], [7.185, 5.111, 13.307], [13.339, 13.609, 6.633], [14.033, 0.275, 8.894], [0.765, 1.561, 12.723], [2.318, 0.925, 6.071], [0.764, 7.285, 11.837], [3.697, 8.938, 2.883], [0.712, 3.067, 2.409], [13.365, 4.229, 10.065], [0.493, 7.514, 1.351], [12.006, 4.42, 4.434], [13.476, 5.788, 8.054], [11.663, 0.232, 4.013], [12.287, 7.623, 9.366], [4.365, 8.83, 12.581], [4.248, 7.219, 6.699], [9.244, 6.793, 7.384], [6.404, 11.594, 1.238], [8.192, 13.899, 8.545], [0.891, 4.985, 5.672], [4.975, 3.577, 4.873], [2.87, 13.024, 10.847], [7.642, 6.177, 4.269], [4.067, 6.177, 12.777], [4.819, 0.16, 3.485]], "Te": [[11.101, 4.928, 6.963], [14.139, 9.662, 2.924], [9.548, 1.317, 6.954], [5.025, 6.79, 4.129], [12.237, 10.974, 13.504], [4.437, 10.617, 4.845], [1.768, 8.128, 5.809], [6.292, 1.657, 1.908], [8.81, 3.153, 13.845], [1.344, 12.696, 5.55], [5.258, 5.445, 0.988], [7.322, 1.806, 10.046], [1.732, 9.359, 13.024], [12.133, 1.99, 9.346], [9.826, 10.082, 2.729], [0.26, 13.336, 11.303], [13.308, 13.755, 2.098], [11.447, 12.212, 5.573], [1.597, 5.516, 3.031], [3.8, 1.355, 11.908], [13.213, 9.998, 8.724], [5.683, 9.076, 0.964], [2.885, 11.227, 8.471], [8.563, 7.342, 13.311], [7.085, 5.409, 7.966], [2.598, 12.198, 1.082], [12.637, 3.598, 1.143], [3.394, 4.593, 6.848], [2.096, 6.921, 9.606], [1.579, 5.047, 13.129]]}}, "structure_relaxed_by_dft": {"cubic_cell_side_angstrom": 14.132, "positions_angstrom": {"As": [[2.503, 1.877, 1.072], [9.739, 3.596, 3.896], [5.74, 4.719, 11.354], [9.15, 5.369, 2.232], [3.859, 0.477, 9.391], [8.191, 10.592, 10.112], [5.161, 9.916, 9.475], [9.554, 1.258, 2.982], [11.233, 6.485, 3.006], [12.798, 1.697, 5.801], [2.435, 0.037, 2.744], [6.442, 6.683, 10.033], [4.793, 12.998, 0.116], [12.249, 2.002, 13.058], [9.773, 12.386, 9.591], [10.064, 4.627, 10.196], [9.702, 11.145, 13.11], [11.187, 0.527, 0.521], [12.382, 7.223, 0.951], [4.471, 11.464, 12.377], [8.439, 8.015, 5.32], [1.829, 1.585, 8.514], [7.072, 10.351, 7.886], [6.525, 12.694, 7.23], [1.325, 3.268, 10.885], [7.98, 12.54, 5.185], [7.922, 0.879, 4.928], [4.766, 1.203, 5.767], [12.384, 7.45, 11.693], [10.703, 8.421, 4.516], [11.893, 5.012, 11.808], [0.796, 2.421, 4.87], [6.078, 11.958, 10.605], [8.661, 12.69, 0.675], [9.85, 8.165, 9.054], [7.616, 13.505, 12.691], [9.97, 13.307, 11.902], [7.215, 3.907, 5.103]], "Ge": [[8.787, 6.638, 10.703], [4.095, 3.32, 2.391], [1.465, 9.016, 8.236], [12.118, 9.589, 1.522], [6.046, 12.182, 3.687], [6.642, 1.712, 12.738], [9.623, 2.397, 11.308], [7.148, 5.17, 13.346], [13.345, 13.511, 6.646], [13.954, 0.211, 8.93], [0.616, 1.487, 12.684], [2.333, 0.874, 6.141], [0.704, 7.232, 11.86], [3.628, 9.065, 2.869], [0.5, 2.706, 2.289], [13.36, 4.174, 9.956], [0.794, 7.792, 1.599], [12.161, 4.422, 4.189], [13.575, 5.753, 7.979], [11.595, 0.323, 4.1], [12.285, 7.574, 9.228], [4.424, 8.815, 12.621], [4.279, 7.217, 6.724], [9.17, 6.648, 7.217], [6.472, 11.593, 1.307], [8.186, 13.99, 8.583], [0.946, 5.036, 5.579], [4.767, 3.562, 4.9], [2.835, 12.922, 10.987], [7.509, 6.081, 4.06], [4.011, 6.089, 12.609], [4.8, 0.151, 3.528]], "Te": [[11.236, 5.0, 6.721], [14.089, 9.9, 3.155], [9.476, 1.47, 6.97], [4.874, 6.788, 4.103], [12.29, 11.041, 13.532], [4.532, 10.53, 4.939], [1.733, 8.078, 5.813], [6.173, 1.676, 1.898], [8.826, 3.228, 13.844], [1.406, 12.587, 5.662], [5.042, 5.443, 0.92], [7.141, 1.901, 9.97], [1.726, 9.284, 13.083], [12.057, 1.986, 9.223], [9.797, 10.01, 2.646], [0.075, 13.298, 11.332], [13.18, 13.981, 2.059], [11.404, 12.204, 5.51], [1.598, 5.228, 2.848], [3.814, 1.169, 11.957], [13.246, 9.987, 8.717], [5.731, 9.041, 1.076], [3.004, 11.105, 8.6], [8.554, 7.401, 13.194], [6.966, 5.268, 7.762], [2.638, 11.97, 1.272], [12.737, 3.818, 0.782], [3.355, 4.617, 6.984], [2.134, 6.896, 9.691], [1.54, 4.943, 13.056]]}}, "run_times": ["melt and quench on a learned NEP in LAMMPS, and an anneal on PET-MAD-S 1.6, 6 runs (100 atoms): 740 to 956 s each on 4 vCPUs (AMD EPYC, Intel Xeon).", "r²SCAN+rVV10 relaxation in VASP, 6 runs (100 atoms): 595 to 1,303 s each on 16 vCPUs (AMD EPYC, Intel Xeon).", "r²SCAN response to a field in VASP, with no result, 2 runs: 50 to 3,331 s each on 16 vCPUs (AMD EPYC, Intel Xeon).", "r²SCAN+rVV10 elastic constants in VASP, 6 runs (100 atoms): 600 to 1,079 s each on 16 vCPUs (AMD EPYC, Intel Xeon).", "HSE06 levels in VASP, 4 runs (100 atoms): 143 to 204 s each on 16 vCPUs (AMD EPYC, Intel Xeon).", "r²SCAN optical spectrum in VASP, 4 runs (100 atoms): 357 to 534 s each on 16 vCPUs (AMD EPYC, Intel Xeon).", "r²SCAN response to a field in VASP, 2 runs (100 atoms): 1,459 to 2,982 s each on 16 vCPUs (AMD EPYC, Intel Xeon).", "r²SCAN+rVV10 force constants in VASP, 2 runs (100 atoms): 435 to 467 s each on 16 vCPUs (AMD EPYC)."]}